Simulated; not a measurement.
{"formula": "Sc4Co2Ag", "space_group": "R-3m", "property": "magnetic ground state among collinear orders", "method": {"name": "r²SCAN", "program": "dft", "known_error": "On metals of V to Ni other than oxides and halides in our tests, it told rightly whether a magnet has a net moment or is an antiferromagnet in 82 of 96, made strong magnets' net moments 14% too large on average, and gave moments to 13 of 22 that have no magnetic order. Its competing phases and elements may have used any of our builds. Put on one zero, their energies agreed within 0.13 meV per atom in nine of ten, but about one magnetic run in fifty ended in another state."}, "notes": ["The moments are spins alone, and a site's is that within a sphere whose radius is about 0.4 of its atom's shortest bond.", "A label such as Sc1 counts that element's sites, in the structure's order.", "r²SCAN puts the magnetic metals Cr, Fe and Co too low in energy beside many of their compounds, so one that has been made can seem unstable, most of all where that element is among its competing phases.", "Plain r²SCAN's moments in the antiferromagnetic metals that we tested were about right where the measured ones are large, but 1 to 2 μB too high where those are about 2 μB or less. Plain r²SCAN also gives moments, small or large, to many metals that have no magnetic order."], "caution": "Some of these results are doubtful; see the notes after them.", "values": {"magnetic_order": "antiferromagnetic", "kind_of_order_is_decided_in_this_method": true, "net_moment_μB_per_formula_unit": 0.0, "site_moments_μB": {"Sc1": [0.16, -0.16], "Co": [1.0, -1.0]}, "list_of_orders": [{"order": "the ground state's order (spins opposed in 2/3 of the Co–Co pairs at 4.30 Å, 2/3 at 4.54 Å and 1/3 at 4.57 Å)", "energy_meV_per_magnetic_atom": -28}, {"order": "spins opposed in 2/3 of the Co–Co pairs at 4.30 Å, 2/3 at 4.54 Å and 2/3 at 4.57 Å", "energy_meV_per_magnetic_atom": -18.2}, {"order": "spins opposed in none of the Co–Co pairs at 4.30 Å, none at 4.54 Å and all at 4.57 Å", "energy_meV_per_magnetic_atom": -12.8}, {"order": "spins opposed in all of the Co–Co pairs at 4.30 Å, none at 4.54 Å and all at 4.57 Å", "energy_meV_per_magnetic_atom": -11.5}, {"order": "parallel spins on Co (0.8 μB on Co)", "energy_meV_per_magnetic_atom": 0}]}, "structure": {"cell": {"a": 4.543, "c": 21.599}, "sites": [["Sc", "6c", 0, 0, 0.1322], ["Sc", "6c", 0, 0, 0.3846], ["Co", "6c", 0, 0, 0.2538], ["Ag", "3a", 0, 0, 0]], "relaxed_in": "r²SCAN", "starting_structure": "a guess, made by putting other elements into a known structure and scaling its cell"}, "ground_state": {"method": "r²SCAN", "program": "dft", "energy_above_hull_meV_per_atom": 148}, "notes_on_the_results": {"notes": ["By their coarse meshes of k-points, the list's energies can be several meV off.", "Spins are opposed in 2/3 of the Co–Co pairs at 4.32 Å and in 2/3 at 4.54 Å. The spins form (101) layers 2.0 Å apart, two up and two down.", "This is the lowest state found from nine collinear starts. The list's distances and energies, per Co, are from rougher runs with fewer k-points, on the structure relaxed from parallel spins. With the two compared states relaxed and with the full k-points, this state lies 30 meV per Co below the state whose large Co spins are parallel. The list leaves out further states, from −9.7 up.", "In its magnetic order, a distortion strains the crystal by up to 0.3% and shifts atoms by up to 0.01 Å, which is averaged out in the structure that is given."]}}